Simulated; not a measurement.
{"formula": "Ti2CTe2", "space_group": "P-3m1", "property": "Bader charges", "method": {"name": "r²SCAN+rVV10, with Bader's analysis of the density", "program": "our DFT code", "known_error": "In our tests on over 100 crystals, our DFT code's and VASP's mean charges of an element differed by 0.01 e in the median, and by about 0.3 e at most, in perchlorates, where our DFT code's match a calculation with all the electrons."}, "notes": ["A Bader charge is not an oxidation state: in a salt it's usually smaller, and in an alloy it also counts how the atoms share the space.", "Our own script averages the atoms' charges, and gives any maximum of the density on a bond between two like atoms of a non-metal or metalloid to those atoms.", "Electrons between the atoms, as in an electride, count as an atom's unless the density has a maximum there.", "The values leave out spin–orbit coupling."], "values": {"mean_charges_e": {"Ti": 1.57, "C": -2.05, "Te": -0.55}, "mean_basin_volumes_Å3": {"Ti": 9.4, "C": 14.7, "Te": 30.5}}, "structure": {"cell": {"a": 3.31, "c": 9.965}, "sites": [["Ti", "2d", "1/3", "2/3", 0.1098], ["C", "1a", 0, 0, 0], ["Te", "2d", "1/3", "2/3", 0.6834]], "relaxed_in": "r²SCAN+rVV10", "starting_structure": "a calculated one from the Alexandria database"}, "ground_state": {"method": "r²SCAN+rVV10", "program": "our DFT code", "energy_above_hull_meV_per_atom": 133, "magnetic_order": "none"}, "run_times": {"this_property": ["Our DFT code, r²SCAN+rVV10 single point with Bader charges (5 atoms, 900 k-points): 26 s on 4 vCPUs (Intel Xeon)."]}}